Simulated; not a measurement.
{"formula": "Sc4SnSiN", "space_group": "Cmcm", "property": "plasma frequency and Fermi velocity", "method": {"name": "r²SCAN", "program": "The DFT code and BoltzTraP2 26.3.1", "known_error": "In our tests on 28 metals, its plasma frequencies missed the measured ones by 13% in the median and were mostly too high, most of all in the magnets Fe and FeSn, at 1.7 and 2.6 times the measured."}, "notes": ["BoltzTraP2 interpolated the bands from 2380 irreducible k-points. The sums over the Fermi surface are at 300 K, without spin–orbit coupling. The plasma frequency is Drude's, unscreened. All electrons are taken to have one mean free path λ, which isn't calculated. Correlations that make electrons heavier are left out.", "These are the figures of the magnetic order that is given, and can change much with that order."], "caution": "The crystal's structure or ground state is in some doubt; see the notes after the results.", "structure": {"cell": {"a": 6.071, "b": 14.616, "c": 6.077}, "sites": [["Sc", "4c", 0, 0.086, 0.25], ["Sc", "4c", 0, 0.405, 0.25], ["Sc", "8d", 0.25, 0.25, 0], ["Sn", "4c", 0, 0.6033, 0.25], ["Si", "4c", 0, 0.8871, 0.25], ["N", "4c", 0, 0.2478, 0.25]], "relaxed_in": "r²SCAN", "starting_structure": "a calculated one from the Alexandria database"}, "values": {"plasma_frequency_eV": 2.02, "rms_fermi_velocity_1e5_m_per_s": 1.98, "resistivity_times_mean_free_path_1e-16_ohm_m2": 26.0, "lowest_plasma_frequency_eV": 2.0, "highest_plasma_frequency_eV": 2.04, "resistivity_times_mean_free_path_along_best_axis_1e-16_ohm_m2": 24.6, "resistivity_times_mean_free_path_along_worst_axis_1e-16_ohm_m2": 28.1, "spin_polarisation_of_current_percent": 26}, "ground_state": {"method": "r²SCAN", "program": "dft", "energy_above_hull_meV_per_atom": 76, "magnetic_order": "ferromagnetic", "kind_of_order_is_decided_in_this_method": false}, "notes_on_the_results": {"notes": ["The plasma frequency is 2.04 eV along c, 2.03 along a and 2.00 along b, with a root mean square of 2.02.", "The resistivity times λ is 24.6 × 10⁻¹⁶ Ω m² along a, 25.5 along c and 28.1 along b, with a harmonic mean of 26.0.", "The mean plasma frequency is 1.61 eV for the majority spin and 1.23 eV for the minority spin, which add in squares. In these sums the two spins have 0.59 and 0.18 states per eV and atom, with root-mean-square velocities of 1.79 and 2.48 × 10⁵ m/s. With one relaxation time, the current's spin polarisation is 26%, in favour of the majority spin.", "The remaining notes are on the crystal's structure and ground state.", "The magnetic order is undecided, since the lowest states are too close to rank with confidence. DFT often gives a metal weak moments that the real one lacks, so this one's may not be real."]}, "run_times": {"this_property": ["r²SCAN single point with band energies, 13 runs (14 atoms, 320 k-points, spin-polarised): from 24 s (bands at 62 k-points) to 88 s (bands at 490 k-points) on 16 vCPUs, summing to 12 min.", "BoltzTraP2, band interpolation and Boltzmann transport, 5 runs (14 atoms, 17 bands): from 3 s (62 irreducible k-points) to 51 s (2,380 irreducible k-points) on 4 vCPUs (AMD EPYC), summing to 66 s.", "Together these used 3.2 vCPU-hours."]}}